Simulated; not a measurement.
{"formula": "Bi3ScS6", "space_group": "R-3", "property": "orbital make-up of the electronic states", "method": {"name": "r²SCAN+rVV10, with Löwdin's projections of the states", "program": "our DFT code", "known_error": "In our tests on 61 crystals, our DFT code and VASP agreed within 0.05 eV on a centre and 1 point on a share nine times in ten, but another choice of orbitals often changes a share by 10 to 60% of itself, and typically moves a centre by 0.1 eV, or by 0.3 for an early metal's d and 0.7 for a metal's p."}, "notes": ["Our DFT code projects the states on free atoms' orbitals, made orthogonal by Löwdin's method, and our own script averages over energy, so counts and shares are approximate.", "A shell's centre is the mean energy of the middle 80% of its filled states, over all its element's atoms, and its marks are the means around their 10% and 90% points. Its count includes its share of the bonds, so a formally empty shell has one too.", "Energies are from the valence-band top, and states are counted down to −17 eV. A shell may have gaps between its marks, so its centre is a mean and needn't be a level. Weight in a distant band can pull a mark far out, and the centre too.", "The shares of the highest filled and the lowest empty state are means over any states that are degenerate with them. Those within 0.3 eV can differ, since a flatter band nearby can outweigh that state.", "The rest of the states lies in shells that aren't named, such as most elements' outer s, or in no orbital, as between the atoms. Most metals' empty p shells aren't projected on, so their neighbours' counts and shares take in part of that weight.", "The d shell of Sc is wide enough to take in part of the neighbours' states, so its weight in the filled states can be too high.", "These states are calculated without spin–orbit coupling, which would split Bi 6p.", "The remaining notes are on the crystal's structure and ground state.", "Without spin–orbit coupling, the gap in r²SCAN+rVV10 of a compound of Pb, Bi or Po can be far wider than the real one, as it is in PbTe and Bi₂Te₃.", "With spin–orbit coupling a gap in r²SCAN+rVV10 is usually too narrow, so it needn't be nearer the real one than the gap without."], "values": {"filled_shells": {"Bi 6s": {"electrons_per_atom": 2.0, "centre_eV": -9.78, "lower_mark_eV": -13.3, "upper_mark_eV": -2.8}, "Bi 6p": {"electrons_per_atom": 2.1, "centre_eV": null, "lower_mark_eV": null, "upper_mark_eV": -1.7}, "Sc 3d": {"electrons_per_atom": 1.6, "centre_eV": null, "lower_mark_eV": null, "upper_mark_eV": -0.8}, "S 3p": {"electrons_per_atom": 4.7, "centre_eV": -2.01, "lower_mark_eV": -4.3, "upper_mark_eV": -0.5}}, "shares_within_0.3_eV_of_the_valence_band_top_percent": {"S 3p": 83, "Bi 6s": 10, "Bi 6p": 3, "Sc 3d": 2, "the rest": 2}, "shares_within_0.3_eV_of_the_conduction_band_bottom_percent": {"Bi 6p": 61, "S 3p": 13, "Sc 3d": 13, "the rest": 13}, "shares_of_the_highest_filled_state_percent": {"S 3p": 84, "Bi 6s": 10, "Bi 6p": 3, "Sc 3d": 1, "the rest": 2}, "shares_of_the_lowest_empty_state_percent": {"Bi 6p": 66, "S 3p": 10, "Sc 3d": 9, "the rest": 15}}, "structure": {"cell": {"a": 11.745, "c": 13.079}, "sites": [["Bi", "18f", 0.0562, 0.2656, 0.1986], ["Sc", "3a", 0, 0, 0], ["Sc", "3b", 0, 0, 0.5], ["S", "18f", 0.0298, 0.1985, 0.3957], ["S", "18f", 0.0323, 0.1896, 0.8828]], "relaxed_in": "r²SCAN+rVV10", "starting_structure": "a calculated one from the Alexandria database"}, "ground_state": {"method": "r²SCAN+rVV10", "program": "our DFT code", "energy_above_hull_meV_per_atom": 62, "magnetic_order": "none"}, "notes_on_the_results": {"notes": ["Part of Bi 6p lies far down, among the s bands, which pull its lower mark down to −11.9 eV, and can pull its centre too, which comes out at −4.14 eV, so neither is given as a value.", "Part of Sc 3d lies far down, among the s bands, which pull its lower mark down to −9.6 eV, and can pull its centre too, which comes out at −2.59 eV, so neither is given as a value."]}, "run_times": {"this_property": ["Our DFT code, r²SCAN+rVV10 single point with density of states (20 atoms, 3×3×3 k-mesh, 7×7×7 k-mesh for the density of states): 30 s on 16 vCPUs (AMD EPYC)."]}}